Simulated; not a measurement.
{"material": "amorphous Hf₀.₇Sc₀.₃O₁.₈₅ on 4H-SiC", "family": "amorphous insulators on GaN and silicon carbide", "design": {"channel": "4H-SiC", "host": "Hf", "guest": "Sc", "share": 0.3, "nitrogen": 0}, "what": "one periodic stack of amorphous Hf₀.₇Sc₀.₃O₁.₈₅ and 4H-SiC(0001), with two interfaces", "formula": "Hf23Sc10C120H24O73Si120", "method": "Quenched from the melt with the learned potential PET-MAD, and partly relaxed in r²SCAN with the channel's inner planes held. The barriers use this stack's line-up, HSE06 edges for the channel, and dielectric-dependent PBE0 edges for the vibrating glass. The channel is two mirrored halves, whose backs are capped with hydrogen and face each other across a gap.", "check_against_measurements": {"summary": "Barriers for holes were compared with 18 photoemission values from three groups, mostly of simple oxides on GaN. A change of insulator within one group's values was 0.63 eV off, against 1.03 eV for predicting no change, but among the metal oxides alone it was hardly better than predicting no change. Barriers for electrons failed the same check (1.6 eV off, no better than no change), and oxynitrides, the interface's own dipole and the other properties are unchecked.", "properties": {"barrier for holes": {"bar": "missed, with an error in a change of 0.63 eV, where 0.5 was allowed and predicting no change gives 1.03", "least_change_taken_as_resolved": "0.65 eV"}}, "failed": {"barrier for electrons": "an error in a change of 1.63 eV, against a bar of 0.50 and 1.60 for predicting no change"}}, "known_limit": "Against 12 measured cases on GaN and SiC, ten of this method's conduction edges were within about 0.8 eV, as often high as low. MgO's was about 3 eV too low, and that of an oxide of Al and Ti 1.5 eV too high. So a change in the barrier for electrons between insulators was no better than predicting none.", "caveats": ["By our own rule, a cell is partly crystallised if its cations' strongest Bragg peak is over half a perfect crystal's. Glassy ones have 0.15 to 0.4 of it, and some lie between.", "The hybrid's gaps of these glasses can miss those of real films by about 2 eV either way. Silica's is 9.9 eV against a measured 8.9 (Afanas'ev and Stesmans, 2000), and MgO's barriers on GaN are 2.3 eV for holes and 0.1 for electrons, against a measured 1.2 and 2.8 (Supardan and colleagues, 2019)."], "against_photoemission": "This very pair wasn't compared. In the check's HfO₂ on 4H-SiC, the insulator's conduction edge over the channel's valence edge is 0.23 eV above one group's measured value, and the barrier for holes is 0.57 eV above one group's measured value. This design may miss by another amount.", "quench_ps": 13.8, "partly_crystallised": false, "strongest_bragg_peak_of_the_cations": 0.305, "barriers_ev": {"electrons": 1.284, "holes": 1.785}, "r2scan_gap_at_one_k_point_ev": 3.144, "largest_force_left_ev_angstrom": 0.072, "structure_from_learned_potential": {"lattice_angstrom": [[9.228, 5.328, 0.0], [-9.228, 5.328, 0.0], [0.0, 0.0, 43.792]], "sites_fractional": [["Si", 0.0009, 0.5041, 0.6245], ["Si", 0.1683, 0.8347, 0.6242], ["Si", 0.0029, 0.0036, 0.6259], ["Si", 0.1717, 0.333, 0.6255], ["Si", 0.3324, 0.6642, 0.6269], ["Si", 0.336, 0.1644, 0.6257], ["Si", 0.5034, 0.5028, 0.6259], ["Si", 0.6691, 0.8351, 0.6283], ["Si", 0.501, 0.0003, 0.6271], ["Si", 0.6703, 0.3342, 0.6264], ["Si", 0.8326, 0.6672, 0.6238], ["Si", 0.8321, 0.166, 0.6253], ["C", 0.1686, 0.6679, 0.6111], ["C", 0.3357, 0.9995, 0.6111], ["C", 0.1705, 0.167, 0.6111], ["C", 0.3361, 0.5008, 0.6115], ["C", 0.5011, 0.833, 0.6133], ["C", 0.5022, 0.3345, 0.6123], ["C", 0.6671, 0.6695, 0.6115], ["C", 0.8334, 1.0, 0.612], ["C", 0.666, 0.1663, 0.6115], ["C", 0.8336, 0.5006, 0.6106], ["C", 0.0009, 0.8347, 0.6112], ["C", 0.002, 0.3348, 0.6123], ["Si", 0.1673, 0.6669, 0.5681], ["Si", 0.334, 1.0, 0.5681], ["Si", 0.1675, 0.1667, 0.5682], ["Si", 0.334, 0.5002, 0.5684], ["Si", 0.5004, 0.8332, 0.5692], ["Si", 0.5002, 0.3334, 0.5687], ["Si", 0.6663, 0.6675, 0.5683], ["Si", 0.8328, 0.9996, 0.5687], ["Si", 0.666, 0.1663, 0.5684], ["Si", 0.833, 0.4997, 0.5678], ["Si", 0.0002, 0.8338, 0.5681], ["Si", 0.0003, 0.3334, 0.5685], ["C", 0.1667, 0.5, 0.554], ["C", 0.3333, 0.8333, 0.554], ["C", 0.1667, 1.0, 0.554], ["C", 0.3333, 0.3333, 0.554], ["C", 0.5, 0.6667, 0.554], ["C", 0.5, 0.1667, 0.554], ["C", 0.6667, 0.5, 0.554], ["C", 0.8333, 0.8333, 0.554], ["C", 0.6667, 1.0, 0.554], ["C", 0.8333, 0.3333, 0.554], ["C", 0.0, 0.6667, 0.554], ["C", 0.0, 0.1667, 0.554], ["Si", 0.1667, 0.5, 0.5108], ["Si", 0.3333, 0.8333, 0.5108], ["Si", 0.1667, 1.0, 0.5108], ["Si", 0.3333, 0.3333, 0.5108], ["Si", 0.5, 0.6667, 0.5108], ["Si", 0.5, 0.1667, 0.5108], ["Si", 0.6667, 0.5, 0.5108], ["Si", 0.8333, 0.8333, 0.5108], ["Si", 0.6667, 1.0, 0.5108], ["Si", 0.8333, 0.3333, 0.5108], ["Si", 0.0, 0.6667, 0.5108], ["Si", 0.0, 0.1667, 0.5108], ["C", 0.1667, 0.6667, 0.4964], ["C", 0.3333, 0.0, 0.4964], ["C", 0.1667, 0.1667, 0.4964], ["C", 0.3333, 0.5, 0.4964], ["C", 0.5, 0.8333, 0.4964], ["C", 0.5, 0.3333, 0.4964], ["C", 0.6667, 0.6667, 0.4964], ["C", 0.8333, 0.0, 0.4964], ["C", 0.6667, 0.1667, 0.4964], ["C", 0.8333, 0.5, 0.4964], ["C", 0.0, 0.8333, 0.4964], ["C", 0.0, 0.3333, 0.4964], ["Si", 0.1667, 0.6667, 0.4533], ["Si", 0.3333, 0.0, 0.4533], ["Si", 0.1667, 0.1667, 0.4533], ["Si", 0.3333, 0.5, 0.4533], ["Si", 0.5, 0.8333, 0.4533], ["Si", 0.5, 0.3333, 0.4533], ["Si", 0.6667, 0.6667, 0.4533], ["Si", 0.8333, 0.0, 0.4533], ["Si", 0.6667, 0.1667, 0.4533], ["Si", 0.8333, 0.5, 0.4533], ["Si", 0.0, 0.8333, 0.4533], ["Si", 0.0, 0.3333, 0.4533], ["C", 1.0, 0.5, 0.439], ["C", 0.1667, 0.8333, 0.439], ["C", 0.0, 0.0, 0.439], ["C", 0.1667, 0.3333, 0.439], ["C", 0.3333, 0.6667, 0.439], ["C", 0.3333, 0.1667, 0.439], ["C", 0.5, 0.5, 0.439], ["C", 0.6667, 0.8333, 0.439], ["C", 0.5, 1.0, 0.439], ["C", 0.6667, 0.3333, 0.439], ["C", 0.8333, 0.6667, 0.439], ["C", 0.8333, 0.1667, 0.439], ["Si", 1.0, 0.5, 0.3958], ["Si", 0.1667, 0.8333, 0.3958], ["Si", 0.0, 0.0, 0.3958], ["Si", 0.1667, 0.3333, 0.3958], ["Si", 0.3333, 0.6667, 0.3958], ["Si", 0.3333, 0.1667, 0.3958], ["Si", 0.5, 0.5, 0.3958], ["Si", 0.6667, 0.8333, 0.3958], ["Si", 0.5, 1.0, 0.3958], ["Si", 0.6667, 0.3333, 0.3958], ["Si", 0.8333, 0.6667, 0.3958], ["Si", 0.8333, 0.1667, 0.3958], ["C", 0.1667, 0.6667, 0.3814], ["C", 0.3333, 0.0, 0.3814], ["C", 0.1667, 0.1667, 0.3814], ["C", 0.3333, 0.5, 0.3814], ["C", 0.5, 0.8333, 0.3814], ["C", 0.5, 0.3333, 0.3814], ["C", 0.6667, 0.6667, 0.3814], ["C", 0.8333, 0.0, 0.3814], ["C", 0.6667, 0.1667, 0.3814], ["C", 0.8333, 0.5, 0.3814], ["C", 0.0, 0.8333, 0.3814], ["C", 0.0, 0.3333, 0.3814], ["H", 0.1667, 0.6667, 0.357], ["H", 0.3333, 0.0, 0.357], ["H", 0.1667, 0.1667, 0.357], ["H", 0.3333, 0.5, 0.357], ["H", 0.5, 0.8333, 0.357], ["H", 0.5, 0.3333, 0.357], ["H", 0.6667, 0.6667, 0.357], ["H", 0.8333, 0.0, 0.357], ["H", 0.6667, 0.1667, 0.357], ["H", 0.8333, 0.5, 0.357], ["H", 0.0, 0.8333, 0.357], ["H", 0.0, 0.3333, 0.357], ["Si", 0.9966, 0.5039, 0.0002], ["Si", 0.1633, 0.8353, 0.0001], ["Si", 0.9976, 0.0017, 0.9992], ["Si", 0.1656, 0.3389, 0.9997], ["Si", 0.3292, 0.6678, 0.9994], ["Si", 0.334, 0.1729, 0.0009], ["Si", 0.5001, 0.5044, 0.0014], ["Si", 0.6676, 0.8385, 0.0007], ["Si", 0.5, 0.0011, 0.0005], ["Si", 0.6638, 0.3335, 0.9992], ["Si", 0.8301, 0.6724, 0.9993], ["Si", 0.8316, 0.1705, 0.999], ["C", 0.1646, 0.6693, 0.0142], ["C", 0.3321, 0.003, 0.0136], ["C", 0.1644, 0.1699, 0.0135], ["C", 0.3315, 0.5031, 0.0145], ["C", 0.4977, 0.833, 0.0141], ["C", 0.4997, 0.3366, 0.0148], ["C", 0.6661, 0.6713, 0.0146], ["C", 0.834, 0.0042, 0.014], ["C", 0.6653, 0.1681, 0.0147], ["C", 0.8303, 0.5038, 0.0133], ["C", 0.9978, 0.8362, 0.0144], ["C", 0.9991, 0.3374, 0.0136], ["Si", 0.1663, 0.6671, 0.0575], ["Si", 0.3332, 0.0006, 0.0574], ["Si", 0.1659, 0.1673, 0.0573], ["Si", 0.3327, 0.5005, 0.0576], ["Si", 0.4996, 0.833, 0.0574], ["Si", 0.5001, 0.3336, 0.0577], ["Si", 0.6669, 0.6676, 0.0577], ["Si", 0.8336, 0.0008, 0.0573], ["Si", 0.6665, 0.167, 0.0574], ["Si", 0.8327, 0.5007, 0.0571], ["Si", 0.9995, 0.8337, 0.0574], ["Si", 0.9998, 0.334, 0.0572], ["C", 0.1667, 0.5, 0.0717], ["C", 0.3333, 0.8333, 0.0717], ["C", 0.1667, 1.0, 0.0717], ["C", 0.3333, 0.3333, 0.0717], ["C", 0.5, 0.6667, 0.0717], ["C", 0.5, 0.1667, 0.0717], ["C", 0.6667, 0.5, 0.0717], ["C", 0.8333, 0.8333, 0.0717], ["C", 0.6667, 1.0, 0.0717], ["C", 0.8333, 0.3333, 0.0717], ["C", 0.0, 0.6667, 0.0717], ["C", 0.0, 0.1667, 0.0717], ["Si", 0.1667, 0.5, 0.115], ["Si", 0.3333, 0.8333, 0.115], ["Si", 0.1667, 1.0, 0.115], ["Si", 0.3333, 0.3333, 0.115], ["Si", 0.5, 0.6667, 0.115], ["Si", 0.5, 0.1667, 0.115], ["Si", 0.6667, 0.5, 0.115], ["Si", 0.8333, 0.8333, 0.115], ["Si", 0.6667, 1.0, 0.115], ["Si", 0.8333, 0.3333, 0.115], ["Si", 0.0, 0.6667, 0.115], ["Si", 0.0, 0.1667, 0.115], ["C", 0.1667, 0.6667, 0.1294], ["C", 0.3333, 0.0, 0.1294], ["C", 0.1667, 0.1667, 0.1294], ["C", 0.3333, 0.5, 0.1294], ["C", 0.5, 0.8333, 0.1294], ["C", 0.5, 0.3333, 0.1294], ["C", 0.6667, 0.6667, 0.1294], ["C", 0.8333, 0.0, 0.1294], ["C", 0.6667, 0.1667, 0.1294], ["C", 0.8333, 0.5, 0.1294], ["C", 0.0, 0.8333, 0.1294], ["C", 0.0, 0.3333, 0.1294], ["Si", 0.1667, 0.6667, 0.1725], ["Si", 0.3333, 0.0, 0.1725], ["Si", 0.1667, 0.1667, 0.1725], ["Si", 0.3333, 0.5, 0.1725], ["Si", 0.5, 0.8333, 0.1725], ["Si", 0.5, 0.3333, 0.1725], ["Si", 0.6667, 0.6667, 0.1725], ["Si", 0.8333, 0.0, 0.1725], ["Si", 0.6667, 0.1667, 0.1725], ["Si", 0.8333, 0.5, 0.1725], ["Si", 0.0, 0.8333, 0.1725], ["Si", 0.0, 0.3333, 0.1725], ["C", 1.0, 0.5, 0.1867], ["C", 0.1667, 0.8333, 0.1867], ["C", 0.0, 0.0, 0.1867], ["C", 0.1667, 0.3333, 0.1867], ["C", 0.3333, 0.6667, 0.1867], ["C", 0.3333, 0.1667, 0.1867], ["C", 0.5, 0.5, 0.1867], ["C", 0.6667, 0.8333, 0.1867], ["C", 0.5, 1.0, 0.1867], ["C", 0.6667, 0.3333, 0.1867], ["C", 0.8333, 0.6667, 0.1867], ["C", 0.8333, 0.1667, 0.1867], ["Si", 1.0, 0.5, 0.23], ["Si", 0.1667, 0.8333, 0.23], ["Si", 0.0, 0.0, 0.23], ["Si", 0.1667, 0.3333, 0.23], ["Si", 0.3333, 0.6667, 0.23], ["Si", 0.3333, 0.1667, 0.23], ["Si", 0.5, 0.5, 0.23], ["Si", 0.6667, 0.8333, 0.23], ["Si", 0.5, 1.0, 0.23], ["Si", 0.6667, 0.3333, 0.23], ["Si", 0.8333, 0.6667, 0.23], ["Si", 0.8333, 0.1667, 0.23], ["C", 0.1667, 0.6667, 0.2444], ["C", 0.3333, 0.0, 0.2444], ["C", 0.1667, 0.1667, 0.2444], ["C", 0.3333, 0.5, 0.2444], ["C", 0.5, 0.8333, 0.2444], ["C", 0.5, 0.3333, 0.2444], ["C", 0.6667, 0.6667, 0.2444], ["C", 0.8333, 0.0, 0.2444], ["C", 0.6667, 0.1667, 0.2444], ["C", 0.8333, 0.5, 0.2444], ["C", 0.0, 0.8333, 0.2444], ["C", 0.0, 0.3333, 0.2444], ["H", 0.1667, 0.6667, 0.2688], ["H", 0.3333, 0.0, 0.2688], ["H", 0.1667, 0.1667, 0.2688], ["H", 0.3333, 0.5, 0.2688], ["H", 0.5, 0.8333, 0.2688], ["H", 0.5, 0.3333, 0.2688], ["H", 0.6667, 0.6667, 0.2688], ["H", 0.8333, 0.0, 0.2688], ["H", 0.6667, 0.1667, 0.2688], ["H", 0.8333, 0.5, 0.2688], ["H", 0.0, 0.8333, 0.2688], ["H", 0.0, 0.3333, 0.2688], ["O", 0.9971, 0.994, 0.9611], ["O", 0.6259, 0.1839, 0.7817], ["Hf", 0.5223, 0.066, 0.8712], ["O", 0.1591, 0.7952, 0.7201], ["O", 0.8912, 0.7711, 0.716], ["O", 0.9753, 0.3587, 0.8408], ["Sc", 0.9615, 0.4969, 0.8695], ["O", 0.6461, 0.2471, 0.898], ["Sc", 0.6654, 0.1669, 0.9386], ["O", 0.2571, 0.6038, 0.7353], ["O", 0.3165, 0.6433, 0.6639], ["O", 0.3119, 0.5121, 0.9103], ["O", 0.5275, 0.3729, 0.774], ["Sc", 0.1193, 0.33, 0.8153], ["O", 0.3466, 0.904, 0.8493], ["O", 0.7269, 0.215, 0.7197], ["O", 0.1788, 0.0354, 0.7117], ["O", 0.3044, 0.9889, 0.9038], ["O", 0.4606, 0.1836, 0.7247], ["O", 0.1439, 0.9904, 0.8515], ["O", 0.3204, 0.6669, 0.9614], ["O", 0.8278, 0.5458, 0.8969], ["O", 0.6564, 0.3213, 0.9625], ["Sc", 0.454, 0.0299, 0.7625], ["Hf", 0.2814, 0.7245, 0.8214], ["O", 0.3203, 0.3378, 0.7123], ["O", 0.868, 0.432, 0.7764], ["O", 0.8609, 0.0246, 0.9038], ["O", 0.6739, 0.8478, 0.9626], ["O", 0.0917, 0.141, 0.7478], ["Sc", 0.4995, 0.8176, 0.9367], ["O", 0.3922, 0.8394, 0.7841], ["O", 0.9051, 0.8955, 0.7735], ["Hf", 0.1305, 0.4901, 0.9302], ["O", 0.483, 0.4171, 0.8993], ["O", 0.3265, 0.1816, 0.9626], ["O", 0.0941, 0.6732, 0.8449], ["O", 0.0127, 0.0182, 0.6625], ["O", 0.1683, 0.8338, 0.6622], ["Hf", 0.8886, 0.3371, 0.6925], ["O", 0.9928, 0.5174, 0.6623], ["O", 0.615, 0.7368, 0.907], ["O", 0.6034, 0.5548, 0.8468], ["O", 0.9827, 0.3544, 0.9014], ["Sc", 0.5071, 0.3306, 0.6885], ["Hf", 0.4772, 0.473, 0.8065], ["Sc", 0.6895, 0.3575, 0.7485], ["Hf", 0.3174, 0.2355, 0.7526], ["O", 0.0756, 0.7435, 0.7769], ["Sc", 0.9511, 0.6461, 0.9331], ["O", 0.5583, 0.9724, 0.9068], ["O", 0.9202, 0.2011, 0.7914], ["O", 0.6784, 0.3376, 0.6637], ["Hf", 0.9951, 0.6869, 0.6914], ["O", 0.1756, 0.356, 0.9613], ["O", 0.4001, 0.68, 0.8478], ["O", 0.8285, 0.6875, 0.9617], ["O", 0.1834, 0.3302, 0.6627], ["Hf", 0.2524, 0.1938, 0.8644], ["O", 0.6742, 0.8335, 0.6663], ["O", 0.2077, 0.1848, 0.9096], ["O", 0.7025, 0.1167, 0.8468], ["O", 0.7722, 0.4159, 0.8408], ["O", 0.8283, 0.1754, 0.9622], ["Hf", 0.1808, 0.0068, 0.9355], ["O", 0.1157, 0.6474, 0.9061], ["Hf", 0.4658, 0.7449, 0.7526], ["O", 0.449, 0.9248, 0.7221], ["O", 0.0657, 0.1814, 0.8496], ["Hf", 0.4733, 0.5893, 0.876], ["Hf", 0.7929, 0.2783, 0.8115], ["O", 0.8759, 0.0654, 0.712], ["Hf", 0.6882, 0.6738, 0.6956], ["O", 0.4965, 0.5012, 0.9644], ["Hf", 0.0692, 0.5758, 0.7597], ["Hf", 0.1578, 0.8443, 0.8735], ["Hf", 0.6414, 0.4089, 0.874], ["Hf", 0.3236, 0.9775, 0.6951], ["O", 0.8226, 0.168, 0.6627], ["O", 0.167, 0.5375, 0.7962], ["O", 0.8301, 0.668, 0.6615], ["Sc", 0.9038, 0.1744, 0.8724], ["O", 0.5045, 0.6418, 0.7848], ["O", 0.0026, 0.8445, 0.9109], ["O", 0.3486, 0.154, 0.6632], ["O", 0.4964, 0.9986, 0.6649], ["O", 0.506, 0.6546, 0.7147], ["Hf", 0.3538, 0.367, 0.9353], ["Hf", 0.8746, 0.0488, 0.7594], ["O", 0.0698, 0.3553, 0.7091], ["O", 0.0005, 0.515, 0.9621], ["Hf", 0.818, 0.862, 0.9277], ["O", 0.6605, 0.9259, 0.7468], ["O", 0.1535, 0.8374, 0.9625], ["Sc", 0.6611, 0.0074, 0.7002], ["O", 0.2783, 0.3349, 0.7877], ["O", 0.6533, 0.4877, 0.7153], ["O", 0.5046, 0.9919, 0.9631], ["O", 0.4577, 0.2175, 0.8555], ["Hf", 0.2908, 0.5079, 0.6981], ["O", 0.2713, 0.04, 0.7702], ["Hf", 0.0855, 0.1576, 0.6977], ["O", 0.3258, 0.3979, 0.8441], ["O", 0.5156, 0.5098, 0.6641], ["O", 0.9289, 0.5151, 0.7199], ["Hf", 0.068, 0.8973, 0.7514]]}, "structure_after_r2scan": {"lattice_angstrom": [[9.228, 5.328, 0.0], [-9.228, 5.328, 0.0], [0.0, 0.0, 43.792]], "sites_fractional": [["Si", 0.0011, 0.502, 0.6245], ["Si", 0.1686, 0.833, 0.6242], ["Si", 0.0032, 0.0016, 0.6259], ["Si", 0.1717, 0.3309, 0.6255], ["Si", 0.3325, 0.6619, 0.6269], ["Si", 0.336, 0.1625, 0.6259], ["Si", 0.5034, 0.5006, 0.6261], ["Si", 0.6694, 0.8332, 0.6284], ["Si", 0.5015, 0.9984, 0.627], ["Si", 0.6704, 0.3321, 0.6264], ["Si", 0.8334, 0.6654, 0.624], ["Si", 0.8325, 0.1644, 0.6253], ["C", 0.1689, 0.6662, 0.6113], ["C", 0.3359, 0.9979, 0.6112], ["C", 0.1704, 0.1652, 0.6111], ["C", 0.3362, 0.499, 0.6116], ["C", 0.5012, 0.8311, 0.6134], ["C", 0.5022, 0.3327, 0.6123], ["C", 0.6677, 0.6676, 0.6118], ["C", 0.834, 0.9985, 0.6121], ["C", 0.6666, 0.1646, 0.6115], ["C", 0.834, 0.4991, 0.6107], ["C", 0.0012, 0.8331, 0.6113], ["C", 0.0024, 0.3332, 0.6124], ["Si", 0.1673, 0.6666, 0.5682], ["Si", 0.334, 0.9997, 0.5682], ["Si", 0.1676, 0.1664, 0.5683], ["Si", 0.3341, 0.4998, 0.5685], ["Si", 0.5004, 0.8329, 0.5693], ["Si", 0.5002, 0.3332, 0.5687], ["Si", 0.6664, 0.6671, 0.5685], ["Si", 0.8328, 0.9992, 0.5687], ["Si", 0.6661, 0.166, 0.5685], ["Si", 0.833, 0.4994, 0.568], ["Si", 0.0002, 0.8335, 0.5682], ["Si", 0.0004, 0.3332, 0.5686], ["C", 0.1667, 0.5, 0.554], ["C", 0.3333, 0.8333, 0.554], ["C", 0.1667, 1.0, 0.554], ["C", 0.3333, 0.3333, 0.554], ["C", 0.5, 0.6667, 0.554], ["C", 0.5, 0.1667, 0.554], ["C", 0.6667, 0.5, 0.554], ["C", 0.8333, 0.8333, 0.554], ["C", 0.6667, 1.0, 0.554], ["C", 0.8333, 0.3333, 0.554], ["C", 0.0, 0.6667, 0.554], ["C", 0.0, 0.1667, 0.554], ["Si", 0.1667, 0.5, 0.5108], ["Si", 0.3333, 0.8333, 0.5108], ["Si", 0.1667, 1.0, 0.5108], ["Si", 0.3333, 0.3333, 0.5108], ["Si", 0.5, 0.6667, 0.5108], ["Si", 0.5, 0.1667, 0.5108], ["Si", 0.6667, 0.5, 0.5108], ["Si", 0.8333, 0.8333, 0.5108], ["Si", 0.6667, 1.0, 0.5108], ["Si", 0.8333, 0.3333, 0.5108], ["Si", 0.0, 0.6667, 0.5108], ["Si", 0.0, 0.1667, 0.5108], ["C", 0.1667, 0.6667, 0.4964], ["C", 0.3333, 0.0, 0.4964], ["C", 0.1667, 0.1667, 0.4964], ["C", 0.3333, 0.5, 0.4964], ["C", 0.5, 0.8333, 0.4964], ["C", 0.5, 0.3333, 0.4964], ["C", 0.6667, 0.6667, 0.4964], ["C", 0.8333, 0.0, 0.4964], ["C", 0.6667, 0.1667, 0.4964], ["C", 0.8333, 0.5, 0.4964], ["C", 0.0, 0.8333, 0.4964], ["C", 0.0, 0.3333, 0.4964], ["Si", 0.1667, 0.6667, 0.4533], ["Si", 0.3333, 0.0, 0.4533], ["Si", 0.1667, 0.1667, 0.4533], ["Si", 0.3333, 0.5, 0.4533], ["Si", 0.5, 0.8333, 0.4533], ["Si", 0.5, 0.3333, 0.4533], ["Si", 0.6667, 0.6667, 0.4533], ["Si", 0.8333, 0.0, 0.4533], ["Si", 0.6667, 0.1667, 0.4533], ["Si", 0.8333, 0.5, 0.4533], ["Si", 0.0, 0.8333, 0.4533], ["Si", 0.0, 0.3333, 0.4533], ["C", 1.0, 0.5, 0.439], ["C", 0.1667, 0.8333, 0.439], ["C", 0.0, 0.0, 0.439], ["C", 0.1667, 0.3333, 0.439], ["C", 0.3333, 0.6667, 0.439], ["C", 0.3333, 0.1667, 0.439], ["C", 0.5, 0.5, 0.439], ["C", 0.6667, 0.8333, 0.439], ["C", 0.5, 1.0, 0.439], ["C", 0.6667, 0.3333, 0.439], ["C", 0.8333, 0.6667, 0.439], ["C", 0.8333, 0.1667, 0.439], ["Si", 1.0, 0.5, 0.3958], ["Si", 0.1667, 0.8333, 0.3958], ["Si", 0.0, 0.0, 0.3958], ["Si", 0.1667, 0.3333, 0.3958], ["Si", 0.3333, 0.6667, 0.3958], ["Si", 0.3333, 0.1667, 0.3958], ["Si", 0.5, 0.5, 0.3958], ["Si", 0.6667, 0.8333, 0.3958], ["Si", 0.5, 1.0, 0.3958], ["Si", 0.6667, 0.3333, 0.3958], ["Si", 0.8333, 0.6667, 0.3958], ["Si", 0.8333, 0.1667, 0.3958], ["C", 0.1667, 0.6667, 0.3814], ["C", 0.3333, 0.0, 0.3814], ["C", 0.1667, 0.1667, 0.3814], ["C", 0.3333, 0.5, 0.3814], ["C", 0.5, 0.8333, 0.3814], ["C", 0.5, 0.3333, 0.3814], ["C", 0.6667, 0.6667, 0.3814], ["C", 0.8333, 0.0, 0.3814], ["C", 0.6667, 0.1667, 0.3814], ["C", 0.8333, 0.5, 0.3814], ["C", 0.0, 0.8333, 0.3814], ["C", 0.0, 0.3333, 0.3814], ["H", 0.1667, 0.6667, 0.357], ["H", 0.3333, 0.0, 0.357], ["H", 0.1667, 0.1667, 0.357], ["H", 0.3333, 0.5, 0.357], ["H", 0.5, 0.8333, 0.357], ["H", 0.5, 0.3333, 0.357], ["H", 0.6667, 0.6667, 0.357], ["H", 0.8333, 0.0, 0.357], ["H", 0.6667, 0.1667, 0.357], ["H", 0.8333, 0.5, 0.357], ["H", 0.0, 0.8333, 0.357], ["H", 0.0, 0.3333, 0.357], ["Si", 0.9966, 0.5014, 0.0001], ["Si", 0.1628, 0.8329, 0.0001], ["Si", 0.9968, 0.9989, 0.9992], ["Si", 0.1655, 0.3364, 0.9997], ["Si", 0.3289, 0.6656, 0.9995], ["Si", 0.3331, 0.17, 0.0009], ["Si", 0.4993, 0.5016, 0.0012], ["Si", 0.6669, 0.8358, 0.0006], ["Si", 0.4995, 0.9986, 0.0004], ["Si", 0.6628, 0.3306, 0.9991], ["Si", 0.8298, 0.6693, 0.9994], ["Si", 0.831, 0.1679, 0.999], ["C", 0.1643, 0.6673, 0.0141], ["C", 0.3319, 0.0008, 0.0135], ["C", 0.1638, 0.1676, 0.0134], ["C", 0.3313, 0.501, 0.0145], ["C", 0.4975, 0.8311, 0.0141], ["C", 0.499, 0.3343, 0.0147], ["C", 0.6655, 0.6687, 0.0144], ["C", 0.8333, 0.002, 0.0139], ["C", 0.6648, 0.166, 0.0147], ["C", 0.8299, 0.501, 0.0132], ["C", 0.9975, 0.8338, 0.0144], ["C", 0.9988, 0.3351, 0.0135], ["Si", 0.1662, 0.6667, 0.0574], ["Si", 0.3332, 0.0003, 0.0572], ["Si", 0.1658, 0.1668, 0.0572], ["Si", 0.3327, 0.5002, 0.0575], ["Si", 0.4995, 0.8325, 0.0574], ["Si", 0.4999, 0.3331, 0.0576], ["Si", 0.6667, 0.6671, 0.0575], ["Si", 0.8335, 0.0004, 0.0572], ["Si", 0.6664, 0.1665, 0.0573], ["Si", 0.8326, 0.5001, 0.0569], ["Si", 0.9993, 0.8332, 0.0573], ["Si", 0.9997, 0.3335, 0.0571], ["C", 0.1667, 0.5, 0.0717], ["C", 0.3333, 0.8333, 0.0717], ["C", 0.1667, 1.0, 0.0717], ["C", 0.3333, 0.3333, 0.0717], ["C", 0.5, 0.6667, 0.0717], ["C", 0.5, 0.1667, 0.0717], ["C", 0.6667, 0.5, 0.0717], ["C", 0.8333, 0.8333, 0.0717], ["C", 0.6667, 1.0, 0.0717], ["C", 0.8333, 0.3333, 0.0717], ["C", 0.0, 0.6667, 0.0717], ["C", 0.0, 0.1667, 0.0717], ["Si", 0.1667, 0.5, 0.115], ["Si", 0.3333, 0.8333, 0.115], ["Si", 0.1667, 1.0, 0.115], ["Si", 0.3333, 0.3333, 0.115], ["Si", 0.5, 0.6667, 0.115], ["Si", 0.5, 0.1667, 0.115], ["Si", 0.6667, 0.5, 0.115], ["Si", 0.8333, 0.8333, 0.115], ["Si", 0.6667, 1.0, 0.115], ["Si", 0.8333, 0.3333, 0.115], ["Si", 0.0, 0.6667, 0.115], ["Si", 0.0, 0.1667, 0.115], ["C", 0.1667, 0.6667, 0.1294], ["C", 0.3333, 0.0, 0.1294], ["C", 0.1667, 0.1667, 0.1294], ["C", 0.3333, 0.5, 0.1294], ["C", 0.5, 0.8333, 0.1294], ["C", 0.5, 0.3333, 0.1294], ["C", 0.6667, 0.6667, 0.1294], ["C", 0.8333, 0.0, 0.1294], ["C", 0.6667, 0.1667, 0.1294], ["C", 0.8333, 0.5, 0.1294], ["C", 0.0, 0.8333, 0.1294], ["C", 0.0, 0.3333, 0.1294], ["Si", 0.1667, 0.6667, 0.1725], ["Si", 0.3333, 0.0, 0.1725], ["Si", 0.1667, 0.1667, 0.1725], ["Si", 0.3333, 0.5, 0.1725], ["Si", 0.5, 0.8333, 0.1725], ["Si", 0.5, 0.3333, 0.1725], ["Si", 0.6667, 0.6667, 0.1725], ["Si", 0.8333, 0.0, 0.1725], ["Si", 0.6667, 0.1667, 0.1725], ["Si", 0.8333, 0.5, 0.1725], ["Si", 0.0, 0.8333, 0.1725], ["Si", 0.0, 0.3333, 0.1725], ["C", 1.0, 0.5, 0.1867], ["C", 0.1667, 0.8333, 0.1867], ["C", 0.0, 0.0, 0.1867], ["C", 0.1667, 0.3333, 0.1867], ["C", 0.3333, 0.6667, 0.1867], ["C", 0.3333, 0.1667, 0.1867], ["C", 0.5, 0.5, 0.1867], ["C", 0.6667, 0.8333, 0.1867], ["C", 0.5, 1.0, 0.1867], ["C", 0.6667, 0.3333, 0.1867], ["C", 0.8333, 0.6667, 0.1867], ["C", 0.8333, 0.1667, 0.1867], ["Si", 1.0, 0.5, 0.23], ["Si", 0.1667, 0.8333, 0.23], ["Si", 0.0, 0.0, 0.23], ["Si", 0.1667, 0.3333, 0.23], ["Si", 0.3333, 0.6667, 0.23], ["Si", 0.3333, 0.1667, 0.23], ["Si", 0.5, 0.5, 0.23], ["Si", 0.6667, 0.8333, 0.23], ["Si", 0.5, 1.0, 0.23], ["Si", 0.6667, 0.3333, 0.23], ["Si", 0.8333, 0.6667, 0.23], ["Si", 0.8333, 0.1667, 0.23], ["C", 0.1667, 0.6667, 0.2444], ["C", 0.3333, 0.0, 0.2444], ["C", 0.1667, 0.1667, 0.2444], ["C", 0.3333, 0.5, 0.2444], ["C", 0.5, 0.8333, 0.2444], ["C", 0.5, 0.3333, 0.2444], ["C", 0.6667, 0.6667, 0.2444], ["C", 0.8333, 0.0, 0.2444], ["C", 0.6667, 0.1667, 0.2444], ["C", 0.8333, 0.5, 0.2444], ["C", 0.0, 0.8333, 0.2444], ["C", 0.0, 0.3333, 0.2444], ["H", 0.1667, 0.6667, 0.2688], ["H", 0.3333, 0.0, 0.2688], ["H", 0.1667, 0.1667, 0.2688], ["H", 0.3333, 0.5, 0.2688], ["H", 0.5, 0.8333, 0.2688], ["H", 0.5, 0.3333, 0.2688], ["H", 0.6667, 0.6667, 0.2688], ["H", 0.8333, 0.0, 0.2688], ["H", 0.6667, 0.1667, 0.2688], ["H", 0.8333, 0.5, 0.2688], ["H", 0.0, 0.8333, 0.2688], ["H", 0.0, 0.3333, 0.2688], ["O", 0.9959, 0.9894, 0.9612], ["O", 0.6267, 0.1745, 0.7819], ["Hf", 0.5268, 0.0599, 0.8708], ["O", 0.1632, 0.7932, 0.7197], ["O", 0.8953, 0.7672, 0.7162], ["O", 0.9776, 0.3488, 0.841], ["Sc", 0.9633, 0.4881, 0.8693], ["O", 0.6497, 0.2412, 0.8975], ["Sc", 0.6643, 0.1621, 0.9385], ["O", 0.2586, 0.5976, 0.735], ["O", 0.317, 0.6401, 0.664], ["O", 0.3127, 0.5058, 0.9101], ["O", 0.5282, 0.3647, 0.7739], ["Sc", 0.1206, 0.3187, 0.8156], ["O", 0.3511, 0.892, 0.8503], ["O", 0.7294, 0.2105, 0.7196], ["O", 0.1841, 0.0337, 0.7124], ["O", 0.3047, 0.9847, 0.9041], ["O", 0.4636, 0.1792, 0.7249], ["O", 0.1478, 0.98, 0.8511], ["O", 0.3214, 0.6634, 0.9616], ["O", 0.8292, 0.5381, 0.8965], ["O", 0.6543, 0.3161, 0.9624], ["Sc", 0.4522, 0.0227, 0.7629], ["Hf", 0.2826, 0.7146, 0.8211], ["O", 0.3223, 0.3323, 0.7122], ["O", 0.869, 0.4206, 0.7762], ["O", 0.8616, 0.0163, 0.9041], ["O", 0.6722, 0.8421, 0.9625], ["O", 0.0917, 0.1338, 0.7478], ["Sc", 0.4987, 0.812, 0.9366], ["O", 0.3953, 0.833, 0.7844], ["O", 0.9059, 0.8858, 0.7737], ["Hf", 0.1319, 0.4841, 0.9304], ["O", 0.4839, 0.408, 0.8992], ["O", 0.3244, 0.1758, 0.9626], ["O", 0.0974, 0.6646, 0.845], ["O", 0.0137, 0.0135, 0.6626], ["O", 0.169, 0.8319, 0.6622], ["Hf", 0.893, 0.3338, 0.6927], ["O", 0.9935, 0.5127, 0.6624], ["O", 0.6142, 0.7293, 0.9068], ["O", 0.6029, 0.5449, 0.8464], ["O", 0.9854, 0.3482, 0.9015], ["Sc", 0.5085, 0.3276, 0.6885], ["Hf", 0.4765, 0.465, 0.8059], ["Sc", 0.6898, 0.3494, 0.7483], ["Hf", 0.3165, 0.2275, 0.7522], ["O", 0.0783, 0.7334, 0.7763], ["Sc", 0.951, 0.6398, 0.933], ["O", 0.56, 0.9674, 0.9068], ["O", 0.9203, 0.1885, 0.7919], ["O", 0.6777, 0.3345, 0.6637], ["Hf", 0.9984, 0.6833, 0.6913], ["O", 0.1762, 0.3518, 0.9613], ["O", 0.398, 0.665, 0.8472], ["O", 0.8288, 0.682, 0.9616], ["O", 0.1841, 0.3264, 0.6628], ["Hf", 0.2541, 0.1825, 0.8645], ["O", 0.6745, 0.8305, 0.6665], ["O", 0.2072, 0.1792, 0.9093], ["O", 0.706, 0.1073, 0.8468], ["O", 0.7745, 0.406, 0.8406], ["O", 0.8267, 0.1709, 0.9622], ["Hf", 0.1778, 0.0012, 0.9353], ["O", 0.117, 0.642, 0.9064], ["Hf", 0.4668, 0.7385, 0.7522], ["O", 0.4523, 0.9207, 0.7225], ["O", 0.0664, 0.1697, 0.8498], ["Hf", 0.4746, 0.5804, 0.876], ["Hf", 0.7951, 0.2681, 0.8113], ["O", 0.8783, 0.0609, 0.712], ["Hf", 0.6919, 0.6713, 0.6957], ["O", 0.495, 0.4971, 0.9642], ["Hf", 0.0705, 0.5643, 0.7597], ["Hf", 0.163, 0.8363, 0.8738], ["Hf", 0.6436, 0.4022, 0.8734], ["Hf", 0.3266, 0.9735, 0.6949], ["O", 0.8251, 0.166, 0.6628], ["O", 0.1676, 0.5276, 0.7964], ["O", 0.8318, 0.6648, 0.6618], ["Sc", 0.9061, 0.1658, 0.8726], ["O", 0.5035, 0.635, 0.7848], ["O", 0.0017, 0.8371, 0.911], ["O", 0.3484, 0.1521, 0.6634], ["O", 0.4975, 0.9965, 0.6649], ["O", 0.5067, 0.6467, 0.7147], ["Hf", 0.3543, 0.3604, 0.9353], ["Hf", 0.8762, 0.0393, 0.7593], ["O", 0.0722, 0.3494, 0.7095], ["O", 0.0009, 0.5103, 0.962], ["Hf", 0.8168, 0.8536, 0.928], ["O", 0.6637, 0.9148, 0.7458], ["O", 0.1539, 0.8348, 0.9626], ["Sc", 0.6637, 0.0027, 0.7], ["O", 0.2789, 0.3299, 0.7868], ["O", 0.6571, 0.4849, 0.7152], ["O", 0.5046, 0.9873, 0.9631], ["O", 0.4608, 0.2081, 0.8552], ["Hf", 0.2946, 0.5032, 0.6976], ["O", 0.2712, 0.0336, 0.7708], ["Hf", 0.0879, 0.1526, 0.6975], ["O", 0.3253, 0.3845, 0.8437], ["O", 0.5151, 0.5061, 0.6643], ["O", 0.9328, 0.5112, 0.72], ["Hf", 0.0695, 0.8892, 0.7517]]}, "definitions": "The barrier for holes is the channel's valence edge less the insulator's, and that for electrons is the insulator's conduction edge less the channel's. By our own rule, the glass's valence edge passes over one filled level for every 20 anions, which in oxides usually puts it 0.2 to 0.7 eV under the highest, and with nitrogen can put it further. Its conduction edge passes over up to as many empty levels that are spread over fewer than ten atoms.", "run_times": ["r²SCAN and HSE06 on the channel's crystal (8 atoms): 8 s on 16 vCPUs (Intel Xeon).", "melt, quench and vibrations of the glass with PET-MAD, 6 runs (97 atoms): 1,925 to 2,149 s each on 4 vCPUs (AMD EPYC).", "r²SCAN relaxation of the glass in the DFT code, 6 runs (97 atoms): 108 to 354 s each on 16 vCPUs (AMD EPYC, Intel Xeon).", "levels of the glass in the DFT code, once with HSE06 and twice with dielectric-dependent PBE0, 6 runs (97 atoms): 325 to 1,279 s each on 16 vCPUs (AMD EPYC, Intel Xeon).", "melt and quench of the insulator on the channel with PET-MAD, 10 runs (274 atoms): 1,068 to 1,601 s each on 16 vCPUs (AMD EPYC).", "r²SCAN relaxation of the stack in the DFT code, 10 runs (370 atoms): 255 to 606 s each on 16 vCPUs (Intel Xeon)."]}